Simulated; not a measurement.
{"material": "amorphous La₅₈Zr₄₂ oxide", "family": "amorphous high-κ oxides", "design": {"base": "Zr", "second": "La", "second_percent": 58, "third": null, "third_percent": 0, "fourth": null, "fourth_percent": 0, "nitrogen": 0}, "nominal_atomic_percent": {"La": 21.4, "O": 63.1, "Zr": 15.5}, "method": "One cell of this glass, which learned potentials quenched from the melt and DFT then relaxed. One cell's values scatter about the glass's. Springs kept the hot anions from pairing. So fast a quench leaves more disorder than a real glass has, and the composition may really crystallise or unmix. VASP then calculated the cells in r²SCAN+rVV10 at one k-point, without spin. A cell counts as relaxed if no force is over 0.15 eV/Å. A learned potential proposes how the ions follow a strain or a field, and directions in which it slides are pinned. That can leave one cell's modulus a fifth too high. The moduli are Voigt's averages, an upper bound. Neighbours are counted within 1.32 times the cation's usual distance to its three nearest anions, and their means are over the cations. The mean bond length averages each kind of bond's median. The formation energy is from the elements' crystals and molecules, whose runs had their own cutoff and k-meshes, with no correction. The electrons' responses are plain r²SCAN's. The spectrum is of independent electrons on a finer mesh, with the empty bands raised by HSE06's shift. Tauc's line is fitted where α is 30,000 to 200,000 per cm, and no gap is given where it ends well below the cells' lowest transitions. The index is at 633 nm, from ε∞ in a finite field, with that spectrum's dispersion.", "check_against_measurements": {"summary": "Against measurements on dense films and bulk glasses of oxides and oxynitrides, this method's mean error, and its root-mean-square error in a change, were: density 1% low and 5% (45 cases); Young's modulus 18% low and 21% (29 cases); index 1% high and 3% (34 cases); dielectric constant κ 3% low and 37% (76 cases); Tauc gap 13% low and 23% (31 cases, and 1 with no value). Over amorphous materials of all sorts, they were 1% high and 2% for 50 bond lengths, and 1% high and 13% for 53 coordination numbers. No formation energy or thermal conductivity was compared.", "properties": {"density": {"bar": "met", "least_change_taken_as_resolved": "12%"}, "Young's modulus": {"bar": "missed, with an error in a change of 21% (23% among films), against a bar of 11% and 64% for predicting no change", "least_change_taken_as_resolved": "26%"}, "refractive index": {"bar": "missed, with an error in a change of 4.1% among films, against a bar of 3.5% and 19% for predicting no change", "least_change_taken_as_resolved": "7%"}, "dielectric constant κ": {"bar": "missed, with an error in a change of 37% (45% among films), against a bar of 15% and 90% for predicting no change", "least_change_taken_as_resolved": "57%"}, "Tauc gap": {"bar": "missed, with an error in a change of 23%, against a bar of 9% and 39% for predicting no change", "least_change_taken_as_resolved": "26%"}, "mean bond length": {"bar": "missed, with an error in a change of 2.7% among films, against a bar of 2% and 22% for predicting no change", "least_change_taken_as_resolved": "4%"}, "mean coordination number": {"bar": "missed, with an error in a change of 13% (15% among films), against a bar of 10% and 69% for predicting no change", "least_change_taken_as_resolved": "17%"}}}, "known_limit": "In the comparison with measurements, five of nine films with much La or Zr had a calculated κ of 1.6 to 1.8 times the measured one, though two of LaLuO₃ had a third too little. So a rise in κ that comes from adding either may not be real.", "atoms_in_the_cell": {"La": 22, "O": 65, "Zr": 16}, "density_g_per_cm3": 5.624, "youngs_modulus_gpa": 87.807, "mean_coordination": 6.211, "mean_bond_length_angstrom": 2.325, "formation_energy_ev_per_atom": -3.697, "static_dielectric_constant": 22.791, "refractive_index": 2.055, "tauc_gap_ev": 5.368, "bulk_modulus_gpa": 85.932, "shear_modulus_gpa": 33.018, "electronic_dielectric_constant": 4.089, "hse06_gap_between_levels_at_gamma_ev": 5.054, "failures": [], "structure_from_the_learned_potential": {"cubic_cell_side_angstrom": 11.79, "positions_angstrom": {"La": [[4.354, 9.17, 8.121], [8.351, 11.681, 1.188], [1.21, 5.536, 1.165], [10.988, 8.528, 2.728], [3.792, 0.762, 6.351], [6.752, 5.734, 9.277], [1.583, 6.572, 9.167], [3.019, 1.758, 1.8], [7.031, 0.35, 8.68], [7.664, 7.882, 2.057], [9.973, 5.822, 7.731], [0.044, 9.045, 6.91], [3.816, 3.485, 9.916], [10.102, 9.127, 10.173], [10.526, 0.773, 7.072], [6.228, 7.143, 5.324], [8.387, 4.246, 4.714], [1.081, 11.385, 4.076], [10.426, 2.778, 9.972], [3.366, 4.262, 4.21], [6.132, 4.602, 1.672], [1.631, 11.439, 9.237]], "O": [[7.241, 9.752, 0.518], [4.937, 4.713, 8.371], [7.364, 5.922, 3.443], [10.776, 10.375, 4.923], [11.172, 6.72, 9.979], [0.413, 1.325, 10.649], [5.303, 4.993, 5.192], [4.906, 2.789, 2.806], [8.067, 0.338, 3.663], [8.179, 7.373, 10.498], [10.905, 4.475, 0.252], [4.215, 8.019, 6.033], [6.049, 7.252, 0.582], [5.454, 10.375, 10.069], [11.312, 10.763, 8.448], [8.13, 8.746, 5.401], [3.219, 8.949, 3.062], [10.094, 5.661, 5.424], [1.426, 1.275, 7.375], [9.059, 4.807, 9.709], [6.195, 10.337, 7.305], [9.12, 1.411, 8.788], [3.936, 1.358, 11.38], [9.904, 1.742, 0.523], [10.285, 10.787, 0.072], [0.546, 8.133, 4.764], [6.974, 0.711, 11.116], [7.713, 2.87, 2.467], [11.351, 1.36, 4.936], [8.353, 4.991, 0.773], [8.679, 11.143, 6.673], [3.484, 3.163, 6.355], [2.358, 6.285, 4.635], [6.047, 8.908, 3.449], [11.146, 3.312, 7.705], [4.917, 7.58, 10.033], [3.598, 11.354, 8.2], [7.488, 4.765, 6.99], [2.987, 11.389, 2.44], [6.689, 2.536, 5.267], [3.934, 5.586, 1.775], [5.875, 0.164, 1.851], [9.779, 8.247, 7.882], [6.71, 7.608, 7.718], [2.232, 1.743, 4.194], [0.384, 6.521, 7.059], [0.483, 1.219, 2.143], [1.621, 10.872, 11.542], [5.336, 4.812, 11.163], [0.922, 4.071, 5.186], [11.726, 6.28, 2.929], [10.027, 7.631, 0.741], [4.428, 9.957, 0.81], [2.181, 10.103, 5.723], [5.471, 1.921, 7.823], [1.825, 8.821, 8.599], [2.672, 5.343, 10.95], [5.117, 0.028, 4.392], [8.029, 9.833, 9.46], [1.951, 4.209, 8.642], [2.385, 7.744, 0.406], [9.005, 9.728, 2.76], [10.359, 3.628, 3.231], [1.686, 3.712, 2.376], [0.612, 10.122, 2.045]], "Zr": [[1.322, 3.234, 7.082], [6.581, 8.757, 10.756], [6.364, 1.494, 3.61], [4.172, 6.572, 11.79], [5.259, 11.672, 11.619], [9.671, 6.033, 11.305], [9.489, 3.436, 1.483], [8.81, 10.519, 4.673], [5.627, 3.692, 6.762], [4.872, 10.402, 2.901], [0.349, 2.678, 3.708], [7.907, 9.218, 7.43], [2.682, 8.281, 4.825], [0.268, 6.058, 4.928], [11.783, 0.218, 0.454], [2.435, 9.636, 1.138]]}}, "structure_relaxed_by_dft": {"cubic_cell_side_angstrom": 11.793, "positions_angstrom": {"La": [[4.365, 9.16, 8.126], [8.347, 11.688, 1.2], [1.227, 5.499, 1.135], [11.007, 8.504, 2.699], [3.814, 0.735, 6.353], [6.733, 5.758, 9.284], [1.588, 6.524, 9.141], [3.051, 1.709, 1.831], [7.024, 0.381, 8.696], [7.678, 7.875, 2.05], [9.942, 5.866, 7.704], [0.063, 9.034, 6.925], [3.87, 3.447, 9.858], [10.087, 9.144, 10.194], [10.545, 0.727, 7.098], [6.237, 7.146, 5.343], [8.381, 4.266, 4.692], [1.067, 11.384, 4.094], [10.414, 2.797, 9.954], [3.358, 4.271, 4.195], [6.117, 4.606, 1.663], [1.653, 11.421, 9.259]], "O": [[7.215, 9.769, 0.553], [4.924, 4.795, 8.319], [7.367, 5.926, 3.434], [10.78, 10.418, 5.009], [11.183, 6.717, 9.973], [0.367, 1.316, 10.599], [5.31, 4.993, 5.153], [4.908, 2.805, 2.821], [8.045, 0.3, 3.645], [8.152, 7.383, 10.543], [10.898, 4.463, 0.216], [4.232, 8.043, 6.029], [6.016, 7.272, 0.609], [5.453, 10.39, 10.084], [11.335, 10.717, 8.502], [8.145, 8.735, 5.433], [3.285, 8.914, 3.056], [10.095, 5.687, 5.396], [1.439, 1.221, 7.367], [9.035, 4.834, 9.685], [6.19, 10.377, 7.313], [9.111, 1.429, 8.763], [3.935, 1.409, 11.352], [9.901, 1.73, 0.526], [10.288, 10.78, 0.092], [0.553, 8.146, 4.755], [6.98, 0.718, 11.121], [7.72, 2.858, 2.479], [11.346, 1.405, 4.972], [8.35, 5.006, 0.773], [8.663, 11.147, 6.687], [3.504, 3.139, 6.341], [2.375, 6.296, 4.673], [6.092, 8.914, 3.472], [11.16, 3.276, 7.693], [4.909, 7.595, 10.05], [3.613, 11.364, 8.224], [7.477, 4.826, 6.948], [2.984, 11.345, 2.486], [6.684, 2.509, 5.302], [3.921, 5.568, 1.765], [5.835, 0.213, 1.839], [9.768, 8.26, 7.886], [6.694, 7.643, 7.732], [2.221, 1.726, 4.216], [0.368, 6.53, 7.043], [0.471, 1.198, 2.148], [1.643, 10.925, 11.583], [5.35, 4.82, 11.154], [0.925, 4.071, 5.167], [11.781, 6.274, 2.917], [10.048, 7.632, 0.717], [4.432, 9.982, 0.804], [2.207, 10.126, 5.713], [5.449, 2.027, 7.96], [1.875, 8.776, 8.564], [2.665, 5.339, 10.94], [5.108, 0.034, 4.384], [8.009, 9.836, 9.479], [1.958, 4.146, 8.616], [2.376, 7.733, 0.445], [9.039, 9.709, 2.783], [10.364, 3.631, 3.217], [1.715, 3.659, 2.339], [0.623, 10.097, 2.069]], "Zr": [[1.314, 3.177, 7.05], [6.553, 8.772, 10.793], [6.368, 1.499, 3.615], [4.154, 6.577, 0.003], [5.252, 11.704, 11.612], [9.672, 6.035, 11.294], [9.479, 3.44, 1.475], [8.811, 10.506, 4.683], [5.617, 3.726, 6.751], [4.902, 10.392, 2.899], [0.345, 2.669, 3.692], [7.901, 9.245, 7.447], [2.7, 8.297, 4.821], [0.281, 6.065, 4.926], [11.768, 0.244, 0.433], [2.439, 9.642, 1.16]]}}, "run_times": ["melt and quench on the learned potential PET-MAD-S 1.6 (with VASP's single points, to correct its pressure), 6 runs (100 to 103 atoms): 4,862 to 8,446 s each on 4 vCPUs (AMD EPYC, Intel Xeon).", "r²SCAN+rVV10 relaxation in VASP, 6 runs (100 to 103 atoms): 473 to 1,780 s each on 16 vCPUs (AMD EPYC, Intel Xeon).", "r²SCAN response to a field in VASP, 4 runs (103 atoms): 2,128 to 4,962 s each on 16 vCPUs (AMD EPYC, Intel Xeon).", "r²SCAN+rVV10 force constants in VASP, 4 runs (103 atoms): 1,076 to 1,583 s each on 16 vCPUs (AMD EPYC).", "r²SCAN+rVV10 elastic constants in VASP, 6 runs (100 to 103 atoms): 1,211 to 4,538 s each on 16 vCPUs (AMD EPYC, Intel Xeon).", "HSE06 levels in VASP, 4 runs (103 atoms): 620 to 663 s each on 16 vCPUs (AMD EPYC).", "r²SCAN optical spectrum in VASP, 4 runs (103 atoms): 944 to 2,332 s each on 16 vCPUs (AMD EPYC, Intel Xeon)."]}